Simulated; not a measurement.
{"formula": "TiCr2", "space_group": "P6_3/mmc", "property": "the elastic constants, and the bulk, shear and Young's moduli, in HSE06+D3", "method": {"name": "small strains in HSE06, starting from the crystal as relaxed in HSE06+D3", "program": "dft", "run_in": "HSE06+D3", "as_run": ["There are no reliable elastic constants in HSE06+D3. The different strains' stresses disagree too much to give reliable elastic constants."], "in_general": "The crystal is relaxed in HSE06, with D3 dispersion if its ground state is in HSE06+D3 or has layers, chains or molecules, and strained slightly along each independent direction, in its magnetic order. Each cell's atoms are relaxed on a coarse k-mesh, and r²SCAN's change of stress on a fine one corrects for that, except in magnetic, correlated or nearly gapless insulators. The moduli are Hill's means at 0 K. The DFT code relaxes the crystal and each strained cell's atoms, and gives the stresses. Our own scripts combine them and fit the constants.", "caveats": ["Those differ slightly, which adds to the error of any difference between the runs, and can by itself fail a check."]}, "caution": "Some of these results are doubtful; see the notes after them.", "structure": {"cell": {"a": 4.825, "c": 7.621}, "sites": [["Ti", "4f", "1/3", "2/3", 0.0605], ["Cr", "2a", 0, 0, 0], ["Cr", "6h", 0.8301, 0.6602, 0.25]], "relaxed_in": "HSE06+D3", "starting_structure": "a measured one from the Crystallography Open Database"}, "values": {"bulk_modulus_in_HSE06+D3_in_GPa": null, "shear_modulus_in_HSE06+D3_in_GPa": null, "Young's_modulus_in_HSE06+D3_in_GPa": null}, "notes_on_the_results": {"notes": ["There are no reliable elastic constants in HSE06+D3. The different strains' stresses disagree too much to give reliable elastic constants.", "A linear fit to the stresses all the same gives, in GPa, C₁₁ = −174, C₁₂ = −68.8, C₁₃ = 77.3, C₃₃ = 187, C₄₄ = −8.1 (atoms relaxed under strains of about 2%, x along a and y in the plane of a and b). By those the crystal would be mechanically unstable. These numbers may be far off, and don't count as results."]}, "run_times": {"this_calculation": ["r²SCAN+rVV10 relaxation in a fixed cell for the elastic constants, 10 runs (12 atoms, 1,152 k-points, spin-polarised): from 50 s (3 steps) to 17 min (4 steps) on 16 vCPUs, summing to 44 min.", "HSE06+D3 relaxation in a fixed cell for the elastic constants, 5 runs (12 atoms, 48 k-points, spin-polarised): from 3.5 min (5 steps) to 12 min (9 steps) on 16 vCPUs, summing to 37 min.", "r²SCAN+rVV10 single point for the elastic constants, 18 runs (12 atoms, spin-polarised): from 6 s (48 k-points) to 17 s (75 k-points) on 4 vCPUs (AMD EPYC), summing to 3.0 min.", "r²SCAN+rVV10 single point for the elastic constants, 10 runs (12 atoms, 1,152 k-points, spin-polarised): 65 s to 11 min each on 16 vCPUs, summing to 29 min.", "HSE06+D3 single point for the elastic constants, 4 runs (12 atoms, 75 k-points, spin-polarised): 5.4 to 17 min each on 16 vCPUs, summing to 41 min.", "Together these used 41 vCPU-hours."]}}